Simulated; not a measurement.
{"formula": "Pb3GeO5", "space_group": "P2_1", "property": "point defect", "of": {"defect": "Sb on Ge's site"}, "method": {"name": "r²SCAN supercell at one k-point, searched from several starting structures in PBEsol, relaxed in VASP, given its energies by single points in our DFT code, corrected for its size, and set against HSE06's band edges", "program": "VASP 6.6.1 for the supercells' structures, with our DFT code for their energies, our DFT code for the band edges and the permittivity, and pydefect 0.10.1 for the correction", "known_error": "Twenty donors' levels were 0.15 eV from measured ones on average, but the seven deeper than 0.1 eV were 0.4 off and the worst 1.4; formation energies were 0.5 eV off for Schottky and Frenkel pairs, nearly all in halides, and a like calculation of neutral oxygen vacancies was 0.8 eV off. All those tests but the oxygen vacancies' had VASP's energies for the supercells, and not our DFT code's. The cells weren't relaxed again in our DFT code, which would usually change the energies only slightly. A capture's relaxation and emission peak are more sensitive to that."}, "notes": ["Charges from +1 to −1 were calculated, in a supercell of 72 atoms whose images lie 11.1 Å apart. There, at one mean-value k-point, away from Γ, VASP relaxed eleven defect structures with PBEsol, and then, with r²SCAN, the best at each charge that the defect held. A relaxation stops, often at its first step in the second functional, once it is predicted to gain under 4 meV more in the first or 8 meV in the second, and that gain is counted. One that runs out of steps may have up to 50 meV left. The size correction (after Kumagai and Oba) uses a static permittivity of 12 to 28 by axis.", "Only the nearest neighbours are listed, so longer bonds may be left out. In such a compound of Pb, HSE06's gap may be too wide as well as too narrow, and the levels' depths err with it. The edges' error also passes into the formation energies of charged states, and of those with a shallow or localised carrier.", "The remaining notes are on the crystal's structure and ground state.", "The gap in r²SCAN is typically 20 to 30% too narrow, by our tests.", "With spin–orbit coupling a gap in r²SCAN is usually too narrow, so it needn't be nearer the real one than the gap without."], "caution": "The crystal's structure or ground state is in some doubt; see the notes after the results.", "structure": {"cell": {"a": 5.314, "b": 10.552, "c": 5.543, "beta": 93.17}, "sites": [["Pb", "2a", 0.0058, 0, 0.019], ["Pb", "2a", 0.0146, 0.7332, 0.4953], ["Pb", "2a", 0.476, 0.2487, 0.0526], ["Ge", "2a", 0.4758, 0.0082, 0.5536], ["O", "2a", 0.1248, 0.6936, 0.8933], ["O", "2a", 0.2, 0.5434, 0.4029], ["O", "2a", 0.3332, 0.0691, 0.8109], ["O", "2a", 0.3296, 0.0904, 0.3058], ["O", "2a", 0.4265, 0.8446, 0.5323]], "relaxed_in": "r²SCAN", "starting_structure": "a measured one from the Crystallography Open Database"}, "values": {"host_band_gap_eV": 3.31, "stable_charges": [1, -1], "transition_levels": [{"charges": "+1/-1", "above_valence_band_eV": 2.12, "below_conduction_band_eV": 1.18}], "formation_energy_with_fermi_level_at_valence_band_top_eV": {"+1": -0.84, "0": 1.5, "-1": 3.41}, "formation_energy_with_fermi_level_in_mid_gap_eV": 0.81, "growth_for_these_energies": {"favours_the_defect": "most", "chemical_potentials_from_elements_at_0_K_eV": {"Sb": -0.18, "Ge": -1.25}, "in_equilibrium_with": ["solid PbO from the Materials Project", "solid Pb₂Sb₂O₅ (structure by analogy)", "solid Pb₁₄Sb₁₀O₃₉ (structure by analogy)"]}, "capture_of_a_carrier": {"charge_before": -1, "captures": "hole", "zero_phonon_line_eV": 1.91, "relaxation_energy_eV": 0.91, "mean_phonon_energy_meV": 49, "huang_rhys_factor": 18.7, "classical_barrier_to_nonradiative_capture_eV": 0.28, "emission_peak_if_radiative_eV": 1.01, "emission_width_at_300_K_eV": 0.58}}, "ground_state": {"method": "r²SCAN", "program": "our DFT code", "energy_above_hull_meV_per_atom": 0, "magnetic_order": "none"}, "notes_on_the_results": {"notes": ["Aligned by the mean electrostatic potential, HSE06's valence-band top lies 0.41 eV below r²SCAN's, and its conduction-band bottom 0.14 eV above r²SCAN's, whose gap is 2.76 eV with the supercell's settings. These values leave out spin–orbit coupling, which narrows the ground state's gap by 0.17 eV. Unless it is said below, a deep level stays put while those edges move, so its depth changes by that edge's shift.", "The formation energies and levels are from single points in our DFT code with r²SCAN, at the same k-point, on the structures that VASP relaxed: the perfect cell's and the defect's at charges of +1, 0 and −1. The elements' energies are our DFT code's too, as the chemical potentials are. The structures, the spins, the orbitals that decide which states count and the relaxation that follows a capture are VASP's. So are r²SCAN's own gap and band edges above, and the energy by which the perfect crystal traps a carrier, which therefore compares only roughly with the energies here.", "The level (+1/−1) takes more than one electron at once (negative U), and there the charge 0 lies 0.21 eV higher.", "At a charge of +1, it has 4 O at 1.88 Å, where Ge had 4 O at 1.76 Å. At a charge of −1, it has 4 O at 2.02 to 2.07 Å, where Ge had 4 O at 1.76 Å, and lies 0.6 Å off the site.", "At a charge of −1 the defect can capture a hole from the valence-band top, which frees 1.91 eV. The atoms then move, by 4.6 amu^½ Å in mass-weighted distance, and give 0.91 eV to phonons, so the emission peaks at 1.01 eV. Of that relaxation, 0.24 eV is the correction for the cell's size, mostly for the ions' polarisation beyond it. The motion and its forces are only those within the cell. By the forces that set off that motion, the phonons' mean energy is 49 meV, and so the Huang–Rhys factor is 19. That makes the band 0.50 eV wide at half its height in the cold, and 0.58 eV at 300 K. The two states' parabolas cross 0.28 eV up, which is the classical barrier to capture without light. Any error in HSE06's gap passes into these energies. This capture is at the level (0/−1), 1.91 eV above the valence-band top and 1.39 eV below the conduction-band bottom. That isn't among the levels above, since the state at a charge of 0 misses being stable by 0.21 eV where it comes nearest. In that state, with one unpaired electron and 83% of the atoms' spin on one Sb and three O, it has 4 O at 1.95 to 1.98 Å, where Ge had 4 O at 1.76 Å, and lies 0.3 Å off the site. Stiff modes rule the phonons' mean energy, so the Huang–Rhys factor is a lower bound. The hole is taken from its band's edge, though by this method it first traps itself in this crystal, by 0.31 eV, which would lower the zero-phonon line by as much. In our tests in GaN, this method's emission peaks were 0.15 to 0.9 eV too low.", "O₂ is taken as no richer than at 1000 K and 1 bar, and all else is at 0 K. With the Fermi level less than 0.84 eV above the valence-band top its energy is below zero, so it would form until it had pushed the Fermi level back.", "The remaining notes are on the crystal's structure and ground state.", "Learned potentials relaxed some other structures of this formula and put them higher, and DFT didn't calculate them, so one may still be lower."]}, "run_times": {"this_property": ["Our DFT code, r²SCAN single point (18 atoms, 36 k-points): 20 s on 4 vCPUs (Intel Xeon 6975P-C).", "Our DFT code, HSE06 single point with band energies (18 atoms, 45 k-points, bands at 2 k-points): 2.7 min on 16 vCPUs (AMD EPYC).", "Our DFT code, r²SCAN single point with band energies (18 atoms, 64 k-points, bands at 4 k-points): 16 s on 4 vCPUs (AMD EPYC).", "Our DFT code, r²SCAN DFPT Γ-point phonons, permittivity and Born charges with their ground state (18 atoms, 48 k-points, further k-points of its own for the field's response): 83 s on 16 vCPUs (AMD EPYC).", "pydefect, finite-size charge corrections, 11 runs: 2 to 3 s each on 4 vCPUs (AMD EPYC), summing to 29 s.", "Our DFT code, r²SCAN single point, 4 runs (72 atoms, 1 k-point): from 29 s (charged cell) to 47 s (spin-polarised) on 4 vCPUs (Intel Xeon), summing to 2.6 min.", "Its runs, timed or not, include those on the perfect crystal, and any on an element, but not those behind its hull of competing phases."]}}